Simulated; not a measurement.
{"formula": "SiH3F", "space_group": "P2_1/c", "property": "band gap", "method": {"name": "HSE06, without phonons or spin–orbit coupling, but for the values that name the coupling", "program": "dft", "known_error": "In our tests on crystals of molecules or rare-gas atoms, HSE06's gap was 2 to 4.6 eV narrower than our G₀W₀'s and 3.8 narrower than one measured band gap, though 0.3 above one edge of absorption."}, "notes": ["HSE06's band edges were sought on its k-mesh, at points where the ground state's bands lie at or near their edges, and where its own levels pointed to a narrower gap. So a place that symmetry doesn't fix is usually taken from those bands, and is only rough.", "Coordinates of k are in the reciprocal axes of the conventional cell."], "structure": {"cell": {"a": 4.568, "b": 7.35, "c": 8.329, "beta": 117.64}, "sites": [["Si", "4e", 0.1023, 0.2307, 0.4088], ["H", "4e", 0.2242, 0.0797, 0.9434], ["H", "4e", 0.2435, 0.7198, 0.2343], ["H", "4e", 0.3268, 0.1087, 0.3775], ["F", "4e", 0.1026, 0.1629, 0.5943]], "relaxed_in": "r²SCAN+rVV10", "starting_structure": "a calculated one from the Materials Project"}, "values": {"band_gap_eV": 7.23, "gap_type": "indirect", "valence_top_at": "Γ", "conduction_bottom_at": "near k = (0.29, 0, −0.03)", "least_direct_gap_eV": 7.39, "least_direct_gap_at": "near k = (0.26, 0, −0.08)", "band_gap_with_spin_orbit_eV": 7.23}, "ground_state": {"method": "r²SCAN+rVV10", "program": "dft", "energy_above_hull_meV_per_atom": 32, "band_gap_eV": 6.3, "magnetic_order": "none"}, "notes_on_the_results": {"notes": ["Spin–orbit coupling doesn't change the gap in r²SCAN on this structure, and so is taken not to change HSE06's."]}, "run_times": {"this_property": ["HSE06 single point with band energies (20 atoms, 24 k-points, bands at 6 k-points): 9 s on 16 vCPUs (AMD EPYC).", "r²SCAN single point (20 atoms, 45 k-points): 6 s on 4 vCPUs (Intel Xeon).", "r²SCAN single point (20 atoms, 175 k-points): 7 s on 16 vCPUs (AMD EPYC).", "r²SCAN single point with band energies, 2 runs (20 atoms, 45 k-points): 5 s (bands at 34 k-points) and 6 s (bands at 104 k-points) on 16 vCPUs (AMD EPYC).", "r²SCAN single point with band energies (20 atoms, 45 k-points, bands at 20 k-points): 10 s on 4 vCPUs (AMD EPYC).", "r²SCAN+SOC single point with band energies (20 atoms, 45 k-points, with a search for the band edges over many further k-points): 8 s on 16 vCPUs (AMD EPYC).", "Together these used 10 vCPU-minutes.", "Of these, the runs added for a study of the band edges with spin–orbit coupling (methods run: r²SCAN, r²SCAN+SOC) used 8.0 vCPU-minutes.", "A calculation may also rest on runs that weren't added for it."]}}